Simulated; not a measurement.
{"formula": "Sr2AgSn2", "space_group": "C2/m", "property": "relaxed structure and formation energy", "method": {"name": "r²SCAN", "program": "dft", "known_error": "On alloys and other crystals with few anions or none in our tests, it missed measured formation enthalpies by 0.05 eV per atom and volumes by 1.5% on average. Its competing phases and elements may have used any of our builds. Put on one zero, their energies agreed within 0.13 meV per atom in nine of ten, but about one magnetic run in fifty ended in another state."}, "notes": ["A learned potential took the relaxation's first steps, and DFT finished it. No distortion of lower symmetry was looked for, except any that an order of spins or orbitals brings, so the crystal may be unstable against one.", "The values with spin–orbit coupling rest on a further run, with no atom moved. All the others leave it out.", "The hull is built from a list of measured and predicted phases of these elements, in the same method. Most of those were relaxed by a learned potential and then loosely by DFT, which in a few left the potential's cell as it was.", "In our tests the cohesive energies of 22 transition metals missed by 0.4 eV per atom on average, and a compound carries its elements' errors in proportion.", "The states at the Fermi level are averaged over about 0.1 eV.", "A label such as Sr1 counts that element's sites, in the structure's order.", "The formation energy is relative to fcc Sr (ferromagnetic in r²SCAN, unlike the real metal; the moments lower that metal by about 8 meV per Sr atom), fcc Ag and grey Sn.", "Our list of phases has no other structure of this formula, so none was compared.", "r²SCAN puts grey tin, the reference for Sn, about 0.1 eV per atom too far below white tin, the metal (against the real difference in Mehl et al., arXiv:2010.07168). So a metal's formation energy can be about 0.1 eV too high for each Sn atom, as our fit to measured intermetallics also finds, with a wide scatter. That changes its energy above the hull only where elemental Sn is a competing phase."], "values": {"formation_energy_eV_per_atom": -0.649, "energy_above_hull_meV_per_atom": 15, "cohesive_energy_eV_per_atom": 3.25, "band_gap_eV": 0.0, "states_at_fermi_level_per_eV_per_atom": 0.37, "unenhanced_sommerfeld_coefficient_mJ_per_K2_per_mol_of_atoms": 0.88, "density_g_per_cm3": 5.69, "volume_Å3_per_atom": 30.4, "magnetic_order": "none", "formation_energy_with_spin_orbit_eV_per_atom": -0.652, "band_gap_with_spin_orbit_eV": 0.0, "states_at_fermi_level_with_spin_orbit_per_eV_per_atom": 0.37, "dimensions_of_bonding": 3, "is_polar": false, "nearest_neighbours_Å": {"Ag–Sn": 2.84, "Sr–Ag": 3.41, "Sr–Sn": 3.42}, "neighbours": {"Sr1": "4 Ag (2 at 3.41, 1 at 3.54 and 1 at 3.56 Å), 7 Sn at 3.42 to 3.65 Å and 4 Sr (1 at 4.03, 1 at 4.18 and 2 at 4.33 Å)", "Sr2": "6 Sn at 3.45 to 3.48 Å, 2 Ag at 3.60 Å and 6 Sr at 3.96 to 4.33 Å", "Ag": "4 Sn (2 at 2.84, 1 at 2.89 and 1 at 3.20 Å) and 6 Sr at 3.41 to 3.60 Å", "Sn1": "3 Ag (2 at 2.84 and 1 at 3.20 Å), 1 Sn at 2.92 Å and 6 Sr at 3.42 to 3.65 Å", "Sn2": "1 Ag at 2.89 Å, 1 Sn at 2.95 Å (Ag–Sn–Sn 112°) and 7 Sr (3 at 3.45, 2 at 3.47 and 2 at 3.48 Å)"}, "lowest_mixture_of_other_formulas": [{"formula": "SrAgSn", "space_group": "Imm2", "share_of_atoms": 0.6, "formation_energy_eV_per_atom": -0.578, "structure_is_by_analogy": true}, {"formula": "SrSn", "space_group": "Cmcm", "share_of_atoms": 0.4, "formation_energy_eV_per_atom": -0.795, "structure_is_from": "the Materials Project"}], "energy_above_that_mixture_meV_per_atom": 15}, "structure": {"cell": {"a": 11.831, "b": 4.901, "c": 11.891, "beta": 118.14}, "sites": [["Sr", "4i", 0.0212, 0, 0.3351], ["Sr", "4i", 0.1883, 0, 0.1083], ["Ag", "4i", 0.2731, 0, 0.6547], ["Sn", "4i", 0.3599, 0, 0.4376], ["Sn", "4i", 0.4835, 0, 0.1153]], "relaxed_in": "r²SCAN", "before_relaxation": {"source": "a calculated one from the Alexandria database", "space_group": "C2/m", "cell": {"a": 11.861, "b": 4.932, "c": 11.892, "beta": 117.89}, "sites": [["Sr", "4i", 0.0175, 0, 0.3335], ["Sr", "4i", 0.1868, 0, 0.1078], ["Ag", "4i", 0.2749, 0, 0.6541], ["Sn", "4i", 0.3588, 0, 0.4384], ["Sn", "4i", 0.4816, 0, 0.1157]]}}, "notes_on_the_results": {"notes": ["The relaxed crystal is itself among the listed phases, one from Alexandria.", "No moments survive from a start with parallel spins."]}, "run_times": {"relaxation_and_ground_state": ["The learned potential PET-MAD, first guess at the structure, which DFT may not use (10 atoms): 13 s on 4 vCPUs (AMD EPYC).", "r²SCAN single point, 2 runs (10 atoms): 11 s (120 k-points, light settings) and 20 s (40 k-points, spin-polarised) on 4 vCPUs (AMD EPYC).", "r²SCAN single point, 2 runs (10 atoms): 9 s (120 k-points, spin-polarised, light settings) and 14 s (300 k-points) on 16 vCPUs (AMD EPYC).", "r²SCAN relaxation (10 atoms, 128 k-points, 5 steps): 15 s on 16 vCPUs (AMD EPYC).", "r²SCAN single point with band energies (10 atoms, 192 k-points, bands at 241 k-points): 27 s on 16 vCPUs (AMD EPYC).", "r²SCAN single point with density of states (10 atoms, 64 k-points, 512-point k-mesh for the density of states): 17 s on 16 vCPUs (AMD EPYC).", "r²SCAN+SOC single point with density of states (10 atoms, 64 k-points, 512-point k-mesh for the density of states): 38 s on 16 vCPUs (AMD EPYC).", "Together these used 35 vCPU-minutes."]}}